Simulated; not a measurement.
{"material": "amorphous SiO₂/largely crystalline HfO₂ with an oxide layer of 75% Ba and 25% V", "family": "dipole layers between amorphous silica and largely crystalline hafnia", "design": {"dopant": "V", "codopant": "Ba", "share": 75}, "added_cations_1e14_per_cm2": {"Ba": 5.44, "V": 1.81}, "method": "Learned potentials made this structure. NEP89 quenched the two films, and PET-MAD relaxed them, and then, with every mass set to 25 u, melted the middle of the stack at 5000 K, held it at 3200 K for 4.5 ps, cooled it to 1400 K in 9 ps and then to 100 K, and relaxed it. r²SCAN at 500 eV (PAW, Γ point, dipole correction) then relaxed it for up to 12 steps, towards 0.12 eV/Å. Atoms tagged 0 stayed where the potentials put them, and those tagged 2 moved as one body. The undoped stacks' and crystalline oxides' values were calculated beforehand in the DFT code, with the same PAW files. A threshold shift is the vacuum step of a blank, which is the same stack with a layer of HfO₂, less this stack's.", "check_against_measurements": "This method missed its check: for six elements, differences between mean shifts were 0.32 V off, where 0.25 was allowed and predicting no change gives 0.44. That supports a large change's direction, and not its size. The other quantities are unchecked. No measured shift was compared for Ba. No measured shift was compared for V.", "limits": "There is no silicon channel, gate metal or fixed charge, and the layer was put at the interface by hand. The potentials have no explicit long-range electrostatics. PET-MAD's energies favour large dipoles more than r²SCAN's do, so it probably exaggerates differences between layers. The slab's free faces can set its gap. The melt's height is fixed by an assumed volume for each oxide, which the added thickness mostly repeats.", "note": "This is one small glass. Its step scatters from glass to glass by 0.6 to 1.2 V, depending on the layer, so only the mean of many is a prediction. A state's shares are as the DFT code divides it among the atoms, and another division would give other shares.", "zero_of_the_shifts": "The blank only adds HfO₂ to HfO₂, which should shift nothing, yet its vacuum step lies 0.26 ± 0.05 V from that of the stack with no layer, for an unknown cause. So the zero of these shifts is unsure by about that much, and those from the blank were mostly more negative than the measured ones.", "threshold_shift_of_all_cells_V": {"mean": -1.229, "standard_error": 0.091, "cells": 128, "mean_from_the_stack_with_no_layer": -0.965}, "r2SCAN": {"vacuum_step_hafnia_less_silica_eV": 0.291, "slab_gap_eV": 2.414, "highest_filled_state_shares": {"Si": 0.0, "O": 0.94, "Hf": 0.05, "V": 0.0, "Ba": 0.0}, "lowest_empty_state_shares": {"Si": 0.0, "O": 0.26, "Hf": 0.03, "V": 0.7, "Ba": 0.0}, "threshold_shift_V": -1.891, "largest_force_left_eV_per_angstrom": 0.079, "dopants": {"Ba": {"effective_coordination_number": 5.8, "oxygen_bond_angstrom": 2.722, "share_of_its_oxygens_on_Si": 0.3, "share_of_its_oxygens_on_Hf": 0.67}, "V": {"effective_coordination_number": 3.98, "oxygen_bond_angstrom": 1.738, "share_of_its_oxygens_on_Si": 0.0, "share_of_its_oxygens_on_Hf": 0.67}}, "Si_O_Si_bridges": 46, "oxygens_on_one_Si": 4, "O_O_bonds": 0}, "structure_from_the_learned_potentials": {"cell_angstrom": [10.5, 10.5, 30.0], "elements": "Si Si Si Si O Si O O O O O O O O Si O Si O O O O Si Si O Si O Si Si O Si O Si O O Si O O Si Si O Si O O O Si O Si O O O O O O O O Si O O O Si O O O O O O Si O O O Si O O O O Hf Hf Hf O O Hf O Hf O Hf O O Hf O O Hf Hf O O Hf Hf O O Hf Hf O O O O Hf O O Hf O Hf O O Hf O O O O O O O Hf O O O O Hf Hf O O O O O Hf Hf O O O O O O O O Hf Hf V O O Ba O O Ba Ba V O Ba O Ba Ba O O O O O", "tags": "1011010101001010100110011001000000101001000111001101111100101101010111101222222221111221111221211111112211122121212122121112112122111222121222221111111111111111111", "positions_angstrom": [[3.743, 0.085, 11.855], [0.029, 0.477, 6.37], [7.088, 3.122, 11.185], [1.343, 0.887, 9.969], [0.359, 4.674, 5.73], [9.547, 1.814, 11.704], [9.82, 3.483, 7.752], [9.707, 0.356, 12.421], [0.684, 6.24, 7.94], [7.902, 1.829, 11.752], [0.181, 1.954, 5.718], [3.672, 9.9, 8.022], [10.396, 7.301, 10.186], [10.15, 7.222, 5.741], [4.742, 3.852, 9.642], [7.643, 7.976, 5.819], [10.353, 5.977, 9.274], [6.54, 6.491, 7.617], [8.519, 3.264, 5.45], [3.573, 9.033, 12.488], [1.346, 7.711, 12.296], [5.299, 6.483, 8.629], [2.772, 0.63, 7.42], [6.809, 4.22, 12.312], [8.585, 9.77, 11.817], [7.267, 3.893, 7.672], [9.726, 9.904, 8.89], [3.243, 4.781, 11.992], [4.418, 3.445, 8.121], [9.18, 8.419, 6.246], [9.658, 9.838, 5.57], [4.358, 3.107, 6.55], [4.987, 6.878, 5.539], [2.139, 1.494, 8.648], [0.24, 4.532, 11.834], [1.559, 10.446, 6.578], [4.239, 0.986, 13.042], [0.732, 6.16, 6.31], [6.57, 6.749, 6.029], [5.263, 7.99, 9.275], [3.713, 6.039, 6.201], [9.44, 8.628, 7.865], [3.912, 6.239, 7.805], [5.729, 2.787, 10.35], [4.099, 9.142, 9.409], [3.594, 6.404, 11.904], [8.556, 4.02, 8.627], [9.779, 0.637, 7.814], [4.583, 10.279, 10.467], [9.917, 5.847, 12.349], [2.232, 6.563, 5.808], [0.045, 1.79, 10.399], [5.511, 5.326, 9.729], [9.223, 8.308, 12.268], [8.248, 3.458, 10.075], [10.376, 7.32, 11.799], [7.074, 5.351, 5.379], [8.817, 5.601, 8.95], [10.069, 3.178, 12.442], [9.993, 3.36, 6.141], [0.418, 4.746, 10.226], [4.096, 4.018, 13.075], [3.708, 4.437, 5.853], [0.721, 9.938, 9.547], [3.584, 1.677, 6.462], [1.711, 4.56, 12.486], [7.146, 3.866, 6.047], [3.402, 4.102, 10.515], [2.886, 8.278, 10.115], [8.679, 9.909, 10.147], [2.83, 7.841, 11.683], [5.812, 2.971, 5.817], [0.667, 8.09, 20.132], [0.748, 6.741, 24.568], [7.752, 6.741, 24.561], [4.252, 0.122, 23.091], [6.001, 2.787, 24.191], [7.751, 0.124, 23.092], [6.001, 4.257, 22.799], [9.503, 6.786, 22.606], [9.5, 2.786, 24.198], [4.082, 8.161, 20.258], [1.181, 5.099, 17.675], [7.261, 2.814, 20.197], [9.649, 2.316, 20.527], [6.002, 6.785, 22.606], [9.502, 4.258, 22.807], [2.408, 6.933, 20.479], [9.735, 1.343, 18.816], [4.422, 5.608, 21.008], [5.792, 4.125, 14.207], [7.752, 5.372, 23.088], [7.747, 3.934, 24.619], [6.219, 9.125, 19.111], [0.751, 5.374, 23.094], [5.853, 4.408, 20.074], [4.557, 2.874, 20.597], [7.904, 0.238, 20.921], [1.038, 1.712, 17.906], [2.84, 1.86, 20.565], [2.61, 5.97, 18.82], [8.24, 7.872, 20.489], [2.498, 1.538, 22.609], [2.5, 9.51, 22.807], [9.524, 6.065, 20.212], [6.066, 6.194, 18.982], [0.823, 5.608, 21.033], [0.749, 0.124, 23.094], [6.003, 1.534, 22.608], [6.176, 7.404, 20.477], [2.497, 6.788, 22.61], [4.314, 1.524, 16.225], [4.251, 5.373, 23.09], [1.15, 0.639, 16.334], [4.253, 6.739, 24.564], [2.427, 0.549, 19.057], [9.5, 9.509, 22.802], [4.252, 3.932, 24.617], [1.116, 2.737, 20.179], [6.002, 9.506, 22.802], [6.097, 1.235, 20.428], [0.418, 0.272, 21.044], [7.476, 5.504, 20.978], [0.75, 1.492, 24.569], [2.786, 3.079, 17.927], [9.603, 9.424, 20.284], [2.501, 2.786, 24.194], [0.324, 3.368, 17.001], [7.75, 9.183, 24.619], [0.748, 9.184, 24.619], [5.612, 3.703, 18.11], [3.522, 8.851, 17.385], [4.097, 9.799, 18.944], [2.5, 8.037, 24.195], [4.252, 9.181, 24.618], [0.751, 3.934, 24.621], [10.144, 6.205, 18.309], [7.751, 1.492, 24.568], [1.706, 6.141, 16.209], [4.25, 1.49, 24.563], [2.501, 4.259, 22.805], [9.5, 1.537, 22.612], [6.001, 8.035, 24.191], [9.5, 8.036, 24.192], [4.336, 2.925, 17.136], [4.281, 4.054, 15.812], [2.296, 0.694, 11.278], [2.299, 2.16, 14.48], [9.406, 4.116, 19.775], [6.895, 2.8, 15.07], [6.618, 7.033, 12.359], [8.174, 3.071, 17.322], [7.445, 9.441, 17.77], [5.167, 1.02, 18.707], [6.224, 0.313, 14.741], [7.365, 0.491, 17.197], [0.969, 8.524, 17.015], [4.647, 6.607, 16.814], [7.014, 8.519, 16.471], [4.246, 0.28, 21.027], [6.137, 5.973, 14.54], [9.122, 9.229, 18.309], [7.146, 9.658, 12.452]]}, "structure_after_r2SCAN": {"cell_angstrom": [10.5, 10.5, 30.0], "elements": "Si Si Si Si O Si O O O O O O O O Si O Si O O O O Si Si O Si O Si Si O Si O Si O O Si O O Si Si O Si O O O Si O Si O O O O O O O O Si O O O Si O O O O O O Si O O O Si O O O O Hf Hf Hf O O Hf O Hf O Hf O O Hf O O Hf Hf O O Hf Hf O O Hf Hf O O O O Hf O O Hf O Hf O O Hf O O O O O O O Hf O O O O Hf Hf O O O O O Hf Hf O O O O O O O O Hf Hf V O O Ba O O Ba Ba V O Ba O Ba Ba O O O O O", "tags": "1011010101001010100110011001000000101001000111001101111100101101010111101222222221111221111221211111112211122121212122121112112122111222121222221111111111111111111", "positions_angstrom": [[3.857, 0.126, 11.82], [0.029, 0.477, 6.37], [7.146, 3.136, 11.156], [1.372, 0.88, 9.987], [0.359, 4.674, 5.73], [9.595, 1.839, 11.744], [9.82, 3.483, 7.752], [9.728, 0.359, 12.42], [0.684, 6.24, 7.94], [7.948, 1.877, 11.81], [0.181, 1.954, 5.718], [3.672, 9.9, 8.022], [10.413, 7.294, 10.197], [10.15, 7.222, 5.741], [4.78, 3.84, 9.639], [7.643, 7.976, 5.819], [10.365, 5.97, 9.289], [6.54, 6.491, 7.617], [8.519, 3.264, 5.45], [3.652, 9.078, 12.453], [1.378, 7.811, 12.292], [5.299, 6.483, 8.629], [2.772, 0.63, 7.42], [6.933, 4.346, 12.154], [8.617, 9.784, 11.801], [7.267, 3.893, 7.672], [9.726, 9.904, 8.89], [3.342, 4.839, 11.956], [4.418, 3.445, 8.121], [9.18, 8.419, 6.246], [9.658, 9.838, 5.57], [4.358, 3.107, 6.55], [4.987, 6.878, 5.539], [2.139, 1.494, 8.648], [0.33, 4.546, 11.861], [1.559, 10.446, 6.578], [4.433, 1.065, 12.923], [0.732, 6.16, 6.31], [6.57, 6.749, 6.029], [5.267, 7.986, 9.268], [3.713, 6.039, 6.201], [9.44, 8.628, 7.865], [3.912, 6.239, 7.805], [5.786, 2.78, 10.323], [4.121, 9.158, 9.4], [3.6, 6.462, 11.798], [8.556, 4.02, 8.627], [9.779, 0.637, 7.814], [4.668, 10.286, 10.419], [10.048, 5.87, 12.401], [2.232, 6.563, 5.808], [0.096, 1.792, 10.438], [5.539, 5.321, 9.707], [9.252, 8.325, 12.247], [8.312, 3.36, 10.028], [10.422, 7.344, 11.816], [7.074, 5.351, 5.379], [8.817, 5.601, 8.95], [10.138, 3.204, 12.459], [9.993, 3.36, 6.141], [0.435, 4.75, 10.239], [4.315, 4.195, 13.003], [3.708, 4.437, 5.853], [0.72, 9.944, 9.547], [3.584, 1.677, 6.462], [1.824, 4.549, 12.467], [7.146, 3.866, 6.047], [3.44, 4.099, 10.498], [2.882, 8.342, 10.094], [8.683, 9.922, 10.131], [2.857, 7.911, 11.667], [5.812, 2.971, 5.817], [1.404, 8.459, 19.739], [1.512, 7.172, 24.173], [8.516, 7.172, 24.166], [5.015, 0.553, 22.695], [6.764, 3.218, 23.796], [8.515, 0.555, 22.697], [6.765, 4.688, 22.403], [10.267, 7.217, 22.21], [10.264, 3.217, 23.802], [4.777, 8.579, 19.784], [1.852, 5.511, 17.286], [8.018, 3.21, 19.814], [10.282, 2.731, 20.182], [6.766, 7.216, 22.21], [10.265, 4.688, 22.412], [3.152, 7.304, 20.091], [10.346, 1.804, 18.451], [5.17, 6.071, 20.603], [6.055, 4.331, 14.14], [8.515, 5.803, 22.692], [8.511, 4.365, 24.223], [6.943, 9.735, 18.88], [1.515, 5.805, 22.698], [6.627, 4.827, 19.721], [5.356, 3.307, 20.297], [8.684, 0.7, 20.551], [1.685, 2.039, 17.71], [3.615, 2.313, 20.139], [3.301, 6.36, 18.396], [8.942, 8.28, 20.11], [3.261, 1.969, 22.213], [3.264, 9.941, 22.412], [10.256, 6.463, 19.822], [6.841, 6.65, 18.63], [1.571, 6.002, 20.627], [1.513, 0.555, 22.698], [6.766, 1.965, 22.212], [6.89, 7.845, 20.124], [3.261, 7.219, 22.214], [4.725, 1.811, 16.013], [5.015, 5.804, 22.694], [1.656, 0.914, 16.162], [5.016, 7.17, 24.168], [3.117, 0.852, 18.744], [10.264, 9.94, 22.406], [5.016, 4.363, 24.221], [1.779, 3.047, 19.878], [6.766, 9.937, 22.406], [6.848, 1.626, 20.046], [1.142, 0.644, 20.651], [8.25, 5.899, 20.599], [1.514, 1.923, 24.173], [3.572, 3.305, 18.013], [10.359, 9.789, 19.966], [3.264, 3.217, 23.798], [1.24, 3.679, 16.609], [8.513, 9.614, 24.223], [1.512, 9.615, 24.224], [6.348, 4.138, 17.783], [4.33, 9.321, 16.914], [4.799, 10.225, 18.522], [3.263, 8.468, 23.8], [5.015, 9.612, 24.222], [1.515, 4.365, 24.226], [10.833, 6.632, 17.891], [8.515, 1.922, 24.172], [2.342, 6.507, 15.788], [5.014, 1.921, 24.167], [3.265, 4.69, 22.409], [10.264, 1.968, 22.216], [6.765, 8.466, 23.796], [10.264, 8.466, 23.796], [5.016, 3.102, 17.071], [4.732, 4.304, 15.755], [2.38, 0.681, 11.242], [2.678, 2.463, 14.442], [10.154, 4.531, 19.337], [7.269, 3.044, 14.872], [6.617, 7.133, 12.101], [8.857, 3.457, 16.928], [8.175, 9.863, 17.499], [5.79, 1.597, 18.287], [6.537, 0.494, 14.662], [8.046, 0.893, 16.883], [1.65, 8.884, 16.647], [5.282, 6.928, 16.582], [7.661, 8.894, 16.266], [5.011, 0.719, 20.615], [6.485, 6.186, 14.315], [9.859, 9.653, 17.973], [7.161, 9.683, 12.377]]}, "run_times": ["melt and quench of 2 cells with the learned potential PET-MAD, 64 runs (163 atoms): 2,195 to 5,053 s each on 4 vCPUs (AMD EPYC, Intel Xeon).", "r²SCAN relaxation, 128 runs (163 atoms): 127 to 901 s each on 16 vCPUs (AMD EPYC, Intel Xeon).", "HSE06 single point, 4 runs (163 atoms): 440 to 866 s each on 16 vCPUs (AMD EPYC, Intel Xeon)."]}